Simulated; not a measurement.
{"material": "amorphous Si₀.₈Sm₀.₂O₁.₉ on GaN", "family": "amorphous insulators on GaN and silicon carbide", "design": {"channel": "GaN", "host": "Si", "guest": "Sm", "share": 0.2, "nitrogen": 0}, "what": "one periodic stack of amorphous Si₀.₈Sm₀.₂O₁.₉ and GaN(0001), with two interfaces", "formula": "Ga120Sm8H18N120O85Si32", "method": "Quenched from the melt with the learned potential PET-MAD, and partly relaxed in r²SCAN (our DFT code) with the channel's inner planes held. The barriers use this stack's line-up, HSE06 edges for the channel, and dielectric-dependent PBE0 edges for the vibrating glass. The channel is two mirrored halves, whose backs are capped with hydrogen and face each other across a gap.", "check_against_measurements": {"summary": "Barriers for holes were compared with 18 photoemission values from three groups, mostly of simple oxides on GaN. A change of insulator within one group's values was 0.63 eV off, against 1.03 eV for predicting no change, but among the metal oxides alone it was hardly better than predicting no change. Barriers for electrons failed the same check (1.6 eV off, no better than no change), and oxynitrides, the interface's own dipole and the other properties are unchecked.", "properties": {"barrier for holes": {"bar": "missed, with an error in a change of 0.63 eV, where 0.5 was allowed and predicting no change gives 1.03", "least_change_taken_as_resolved": "0.65 eV"}}, "failed": {"barrier for electrons": "an error in a change of 1.63 eV, against a bar of 0.50 and 1.60 for predicting no change"}}, "known_limit": "Against 12 measured cases on GaN and SiC, ten of this method's conduction edges were within about 0.8 eV, as often high as low. MgO's was about 3 eV too low, and that of an oxide of Al and Ti 1.5 eV too high. So a change in the barrier for electrons between insulators was no better than predicting none. Where our DFT code holds a lanthanide's 4f shell in the core, it uses pslibrary's PAW files with an added f projector. That projector was set by agreement with VASP, so a repeat in VASP isn't wholly independent.", "caveats": ["The learned potential treated Sm as Y. DFT has Sm with its 4f shell in the core, so the edges leave out any 4f levels.", "By our own rule, a cell is partly crystallised if its cations' strongest Bragg peak is over half a perfect crystal's. Glassy ones have 0.15 to 0.4 of it, and some lie between.", "The hybrid's gaps of these glasses can miss those of real films by about 2 eV either way. Silica's is 9.9 eV against a measured 8.9 (Afanas'ev and Stesmans, 2000), and MgO's barriers on GaN are 2.3 eV for holes and 0.1 for electrons, against a measured 1.2 and 2.8 (Supardan and colleagues, 2019)."], "against_photoemission": "This very pair wasn't compared. In the check's SiO₂ on GaN, the barrier for holes is within 0.1 eV of the median of 2 series of measurements (whose values span 1.2 eV). This design may miss by another amount.", "quench_ps": 13.8, "partly_crystallised": false, "strongest_bragg_peak_of_the_cations": 0.203, "barriers_ev": {"electrons": 3.911, "holes": 1.127}, "r2scan_gap_at_one_k_point_ev": 1.301, "largest_force_left_ev_angstrom": 0.119, "structure_from_learned_potential": {"lattice_angstrom": [[9.567, 5.524, 0.0], [-9.567, 5.524, 0.0], [0.0, 0.0, 47.836]], "sites_fractional": [["Ga", 0.004, 0.5023, 0.5798], ["Ga", 0.1755, 0.8429, 0.5854], ["Ga", 0.0042, 0.0018, 0.5866], ["Ga", 0.1709, 0.3307, 0.587], ["Ga", 0.3269, 0.6593, 0.5903], ["Ga", 0.341, 0.1714, 0.5886], ["Ga", 0.503, 0.5032, 0.5863], ["Ga", 0.6766, 0.8429, 0.5879], ["Ga", 0.5099, 0.0048, 0.5876], ["Ga", 0.6685, 0.3343, 0.5846], ["Ga", 0.8408, 0.6674, 0.5855], ["Ga", 0.8405, 0.1736, 0.5853], ["N", 0.1709, 0.6728, 0.5735], ["N", 0.3441, 0.0072, 0.574], ["N", 0.174, 0.1647, 0.5735], ["N", 0.3343, 0.5012, 0.574], ["N", 0.4986, 0.8294, 0.5761], ["N", 0.5004, 0.3349, 0.5721], ["N", 0.6731, 0.6721, 0.5747], ["N", 0.8415, 0.0071, 0.5725], ["N", 0.672, 0.1691, 0.5724], ["N", 0.8364, 0.4998, 0.5717], ["N", 0.0059, 0.8364, 0.5718], ["N", 0.0097, 0.3392, 0.5715], ["Ga", 0.1693, 0.6692, 0.5319], ["Ga", 0.3355, 0.0024, 0.5327], ["Ga", 0.168, 0.1659, 0.5327], ["Ga", 0.3331, 0.5002, 0.5329], ["Ga", 0.4994, 0.8323, 0.5337], ["Ga", 0.4987, 0.3328, 0.532], ["Ga", 0.6673, 0.6677, 0.5329], ["Ga", 0.8347, 0.0006, 0.5322], ["Ga", 0.667, 0.1665, 0.532], ["Ga", 0.8325, 0.5, 0.531], ["Ga", 0.0009, 0.8343, 0.5318], ["Ga", 0.0013, 0.3326, 0.5311], ["N", 0.0, 0.5, 0.5189], ["N", 0.1667, 0.8333, 0.5189], ["N", 0.0, 0.0, 0.5189], ["N", 0.1667, 0.3333, 0.5189], ["N", 0.3333, 0.6667, 0.5189], ["N", 0.3333, 0.1667, 0.5189], ["N", 0.5, 0.5, 0.5189], ["N", 0.6667, 0.8333, 0.5189], ["N", 0.5, 0.0, 0.5189], ["N", 0.6667, 0.3333, 0.5189], ["N", 0.8333, 0.6667, 0.5189], ["N", 0.8333, 0.1667, 0.5189], ["Ga", 0.0, 0.5, 0.4779], ["Ga", 0.1667, 0.8333, 0.4779], ["Ga", 0.0, 0.0, 0.4779], ["Ga", 0.1667, 0.3333, 0.4779], ["Ga", 0.3333, 0.6667, 0.4779], ["Ga", 0.3333, 0.1667, 0.4779], ["Ga", 0.5, 0.5, 0.4779], ["Ga", 0.6667, 0.8333, 0.4779], ["Ga", 0.5, 0.0, 0.4779], ["Ga", 0.6667, 0.3333, 0.4779], ["Ga", 0.8333, 0.6667, 0.4779], ["Ga", 0.8333, 0.1667, 0.4779], ["N", 0.1667, 0.6667, 0.4646], ["N", 0.3333, 1.0, 0.4646], ["N", 0.1667, 0.1667, 0.4646], ["N", 0.3333, 0.5, 0.4646], ["N", 0.5, 0.8333, 0.4646], ["N", 0.5, 0.3333, 0.4646], ["N", 0.6667, 0.6667, 0.4646], ["N", 0.8333, 1.0, 0.4646], ["N", 0.6667, 0.1667, 0.4646], ["N", 0.8333, 0.5, 0.4646], ["N", 0.0, 0.8333, 0.4646], ["N", 1.0, 0.3333, 0.4646], ["Ga", 0.1667, 0.6667, 0.4237], ["Ga", 0.3333, 1.0, 0.4237], ["Ga", 0.1667, 0.1667, 0.4237], ["Ga", 0.3333, 0.5, 0.4237], ["Ga", 0.5, 0.8333, 0.4237], ["Ga", 0.5, 0.3333, 0.4237], ["Ga", 0.6667, 0.6667, 0.4237], ["Ga", 0.8333, 1.0, 0.4237], ["Ga", 0.6667, 0.1667, 0.4237], ["Ga", 0.8333, 0.5, 0.4237], ["Ga", 0.0, 0.8333, 0.4237], ["Ga", 1.0, 0.3333, 0.4237], ["N", 0.0, 0.5, 0.4103], ["N", 0.1667, 0.8333, 0.4103], ["N", 0.0, 0.0, 0.4103], ["N", 0.1667, 0.3333, 0.4103], ["N", 0.3333, 0.6667, 0.4103], ["N", 0.3333, 0.1667, 0.4103], ["N", 0.5, 0.5, 0.4103], ["N", 0.6667, 0.8333, 0.4103], ["N", 0.5, 0.0, 0.4103], ["N", 0.6667, 0.3333, 0.4103], ["N", 0.8333, 0.6667, 0.4103], ["N", 0.8333, 0.1667, 0.4103], ["Ga", 0.0, 0.5, 0.3694], ["Ga", 0.1667, 0.8333, 0.3694], ["Ga", 0.0, 0.0, 0.3694], ["Ga", 0.1667, 0.3333, 0.3694], ["Ga", 0.3333, 0.6667, 0.3694], ["Ga", 0.3333, 0.1667, 0.3694], ["Ga", 0.5, 0.5, 0.3694], ["Ga", 0.6667, 0.8333, 0.3694], ["Ga", 0.5, 0.0, 0.3694], ["Ga", 0.6667, 0.3333, 0.3694], ["Ga", 0.8333, 0.6667, 0.3694], ["Ga", 0.8333, 0.1667, 0.3694], ["N", 0.1667, 0.6667, 0.356], ["N", 0.3333, 1.0, 0.356], ["N", 0.1667, 0.1667, 0.356], ["N", 0.3333, 0.5, 0.356], ["N", 0.5, 0.8333, 0.356], ["N", 0.5, 0.3333, 0.356], ["N", 0.6667, 0.6667, 0.356], ["N", 0.8333, 1.0, 0.356], ["N", 0.6667, 0.1667, 0.356], ["N", 0.8333, 0.5, 0.356], ["N", 0.0, 0.8333, 0.356], ["N", 1.0, 0.3333, 0.356], ["H", 0.3333, 1.0, 0.3347], ["H", 0.1667, 0.1667, 0.3347], ["H", 0.3333, 0.5, 0.3347], ["H", 0.5, 0.8333, 0.3347], ["H", 0.6667, 0.6667, 0.3347], ["H", 0.6667, 0.1667, 0.3347], ["H", 0.8333, 0.5, 0.3347], ["H", 0.0, 0.8333, 0.3347], ["H", 1.0, 0.3333, 0.3347], ["Ga", 0.0018, 0.5026, 0.0011], ["Ga", 0.167, 0.8258, 0.9967], ["Ga", 0.0066, 0.0006, 0.0001], ["Ga", 0.1634, 0.3347, 0.999], ["Ga", 0.3339, 0.6647, 0.0005], ["Ga", 0.3322, 0.166, 0.0063], ["Ga", 0.5082, 0.5072, 0.9953], ["Ga", 0.661, 0.8331, 0.9995], ["Ga", 0.5031, 0.0001, 0.9998], ["Ga", 0.6668, 0.3323, 0.0007], ["Ga", 0.8343, 0.6695, 0.0049], ["Ga", 0.8349, 0.17, 0.002], ["N", 0.1678, 0.667, 0.0152], ["N", 0.3319, 0.9977, 0.0119], ["N", 0.1677, 0.1689, 0.0143], ["N", 0.3388, 0.495, 0.0119], ["N", 0.4969, 0.8339, 0.0143], ["N", 0.5004, 0.3368, 0.0119], ["N", 0.6673, 0.6681, 0.0136], ["N", 0.835, 0.9994, 0.0116], ["N", 0.668, 0.1678, 0.0149], ["N", 0.8308, 0.5002, 0.0135], ["N", 0.0043, 0.8309, 0.0137], ["N", 0.9999, 0.3355, 0.0145], ["Ga", 0.1672, 0.6671, 0.0545], ["Ga", 0.3327, 0.9971, 0.0541], ["Ga", 0.1656, 0.1675, 0.055], ["Ga", 0.3344, 0.4991, 0.0531], ["Ga", 0.4989, 0.833, 0.0544], ["Ga", 0.5015, 0.3362, 0.0542], ["Ga", 0.6653, 0.6664, 0.0544], ["Ga", 0.8331, 0.9993, 0.0537], ["Ga", 0.6667, 0.1664, 0.0549], ["Ga", 0.8338, 0.4995, 0.0548], ["Ga", 0.0022, 0.8335, 0.0545], ["Ga", 0.0006, 0.3342, 0.0547], ["N", 0.0, 0.5, 0.0677], ["N", 0.1667, 0.8333, 0.0677], ["N", 0.0, 0.0, 0.0677], ["N", 0.1667, 0.3333, 0.0677], ["N", 0.3333, 0.6667, 0.0677], ["N", 0.3333, 0.1667, 0.0677], ["N", 0.5, 0.5, 0.0677], ["N", 0.6667, 0.8333, 0.0677], ["N", 0.5, 0.0, 0.0677], ["N", 0.6667, 0.3333, 0.0677], ["N", 0.8333, 0.6667, 0.0677], ["N", 0.8333, 0.1667, 0.0677], ["Ga", 0.0, 0.5, 0.1086], ["Ga", 0.1667, 0.8333, 0.1086], ["Ga", 0.0, 0.0, 0.1086], ["Ga", 0.1667, 0.3333, 0.1086], ["Ga", 0.3333, 0.6667, 0.1086], ["Ga", 0.3333, 0.1667, 0.1086], ["Ga", 0.5, 0.5, 0.1086], ["Ga", 0.6667, 0.8333, 0.1086], ["Ga", 0.5, 0.0, 0.1086], ["Ga", 0.6667, 0.3333, 0.1086], ["Ga", 0.8333, 0.6667, 0.1086], ["Ga", 0.8333, 0.1667, 0.1086], ["N", 0.1667, 0.6667, 0.122], ["N", 0.3333, 1.0, 0.122], ["N", 0.1667, 0.1667, 0.122], ["N", 0.3333, 0.5, 0.122], ["N", 0.5, 0.8333, 0.122], ["N", 0.5, 0.3333, 0.122], ["N", 0.6667, 0.6667, 0.122], ["N", 0.8333, 1.0, 0.122], ["N", 0.6667, 0.1667, 0.122], ["N", 0.8333, 0.5, 0.122], ["N", 0.0, 0.8333, 0.122], ["N", 1.0, 0.3333, 0.122], ["Ga", 0.1667, 0.6667, 0.1629], ["Ga", 0.3333, 1.0, 0.1629], ["Ga", 0.1667, 0.1667, 0.1629], ["Ga", 0.3333, 0.5, 0.1629], ["Ga", 0.5, 0.8333, 0.1629], ["Ga", 0.5, 0.3333, 0.1629], ["Ga", 0.6667, 0.6667, 0.1629], ["Ga", 0.8333, 1.0, 0.1629], ["Ga", 0.6667, 0.1667, 0.1629], ["Ga", 0.8333, 0.5, 0.1629], ["Ga", 0.0, 0.8333, 0.1629], ["Ga", 1.0, 0.3333, 0.1629], ["N", 0.0, 0.5, 0.1763], ["N", 0.1667, 0.8333, 0.1763], ["N", 0.0, 0.0, 0.1763], ["N", 0.1667, 0.3333, 0.1763], ["N", 0.3333, 0.6667, 0.1763], ["N", 0.3333, 0.1667, 0.1763], ["N", 0.5, 0.5, 0.1763], ["N", 0.6667, 0.8333, 0.1763], ["N", 0.5, 0.0, 0.1763], ["N", 0.6667, 0.3333, 0.1763], ["N", 0.8333, 0.6667, 0.1763], ["N", 0.8333, 0.1667, 0.1763], ["Ga", 0.0, 0.5, 0.2172], ["Ga", 0.1667, 0.8333, 0.2172], ["Ga", 0.0, 0.0, 0.2172], ["Ga", 0.1667, 0.3333, 0.2172], ["Ga", 0.3333, 0.6667, 0.2172], ["Ga", 0.3333, 0.1667, 0.2172], ["Ga", 0.5, 0.5, 0.2172], ["Ga", 0.6667, 0.8333, 0.2172], ["Ga", 0.5, 0.0, 0.2172], ["Ga", 0.6667, 0.3333, 0.2172], ["Ga", 0.8333, 0.6667, 0.2172], ["Ga", 0.8333, 0.1667, 0.2172], ["N", 0.1667, 0.6667, 0.2306], ["N", 0.3333, 1.0, 0.2306], ["N", 0.1667, 0.1667, 0.2306], ["N", 0.3333, 0.5, 0.2306], ["N", 0.5, 0.8333, 0.2306], ["N", 0.5, 0.3333, 0.2306], ["N", 0.6667, 0.6667, 0.2306], ["N", 0.8333, 1.0, 0.2306], ["N", 0.6667, 0.1667, 0.2306], ["N", 0.8333, 0.5, 0.2306], ["N", 0.0, 0.8333, 0.2306], ["N", 1.0, 0.3333, 0.2306], ["H", 0.3333, 1.0, 0.2519], ["H", 0.1667, 0.1667, 0.2519], ["H", 0.3333, 0.5, 0.2519], ["H", 0.5, 0.8333, 0.2519], ["H", 0.6667, 0.6667, 0.2519], ["H", 0.6667, 0.1667, 0.2519], ["H", 0.8333, 0.5, 0.2519], ["H", 0.0, 0.8333, 0.2519], ["H", 1.0, 0.3333, 0.2519], ["O", 0.5787, 0.3858, 0.7534], ["Si", 0.1927, 0.551, 0.6572], ["O", 0.3938, 0.0926, 0.8374], ["O", 0.8468, 0.5154, 0.7405], ["O", 0.665, 0.2023, 0.9175], ["O", 0.8247, 0.0183, 0.8294], ["Si", 0.9218, 0.0558, 0.7356], ["O", 0.1661, 0.5963, 0.9187], ["O", 0.9917, 0.3137, 0.919], ["O", 0.0566, 0.9773, 0.9654], ["Si", 0.0628, 0.8876, 0.8818], ["Si", 0.977, 0.901, 0.7772], ["O", 0.5697, 0.5339, 0.9574], ["O", 0.5495, 0.6987, 0.7057], ["O", 0.7233, 0.2477, 0.7545], ["Si", 0.8835, 0.6693, 0.7331], ["Si", 0.5993, 0.0884, 0.6549], ["O", 0.6692, 0.0015, 0.6695], ["Si", 0.2893, 0.3757, 0.8632], ["O", 0.4521, 0.4848, 0.8664], ["Si", 0.9632, 0.2051, 0.9433], ["O", 0.0801, 0.1051, 0.725], ["O", 0.8544, 0.5169, 0.8437], ["O", 0.2488, 0.6017, 0.6257], ["O", 0.0847, 0.3608, 0.7647], ["O", 0.178, 0.8784, 0.6245], ["O", 0.0583, 0.3923, 0.659], ["O", 0.2979, 0.5622, 0.7903], ["O", 0.1299, 0.6479, 0.6701], ["O", 0.3184, 0.539, 0.7345], ["Si", 0.0957, 0.4515, 0.9007], ["O", 0.1547, 0.6263, 0.7557], ["O", 0.3776, 0.2006, 0.6301], ["O", 0.6737, 0.3154, 0.709], ["O", 0.5672, 0.3813, 0.6682], ["O", 0.6434, 0.0191, 0.7927], ["O", 0.5451, 0.0316, 0.963], ["Si", 0.5099, 0.0241, 0.779], ["O", 0.8098, 0.7747, 0.9488], ["Si", 0.1604, 0.6312, 0.9515], ["Si", 0.6669, 0.1735, 0.9496], ["O", 0.869, 0.1638, 0.7334], ["O", 0.0018, 0.4766, 0.8785], ["O", 0.769, 0.8287, 0.6707], ["Si", 0.6811, 0.0301, 0.8275], ["O", 0.0546, 0.4608, 0.8188], ["Sm", 0.8891, 0.2758, 0.7843], ["O", 0.8943, 0.7531, 0.761], ["O", 0.9508, 0.8813, 0.8099], ["O", 0.0293, 0.8151, 0.6671], ["Si", 0.7793, 0.9602, 0.6535], ["Si", 0.8645, 0.8953, 0.8366], ["O", 0.0281, 0.7234, 0.7144], ["Si", 0.9659, 0.547, 0.8166], ["Sm", 0.6149, 0.3681, 0.9159], ["Si", 0.7053, 0.37, 0.7419], ["O", 0.4962, 0.2483, 0.8793], ["O", 0.4866, 0.3642, 0.8056], ["Si", 0.9184, 0.5622, 0.8755], ["O", 0.0053, 0.5173, 0.9635], ["Si", 0.0052, 0.6676, 0.6815], ["O", 0.1348, 0.9606, 0.7633], ["O", 0.5915, 0.7814, 0.9648], ["Si", 0.013, 0.8258, 0.6329], ["Sm", 0.6113, 0.3052, 0.8319], ["O", 0.5094, 0.1685, 0.7868], ["Si", 0.2059, 0.0888, 0.7392], ["Sm", 0.2833, 0.0274, 0.666], ["Sm", 0.3002, 0.848, 0.8324], ["Sm", 0.2609, 0.8321, 0.7428], ["Si", 0.9966, 0.2487, 0.6407], ["O", 0.4862, 0.4782, 0.6242], ["O", 0.9817, 0.9395, 0.8614], ["O", 0.234, 0.978, 0.8782], ["O", 0.0225, 0.8996, 0.9133], ["O", 0.4993, 0.9981, 0.7457], ["O", 0.7938, 0.5178, 0.8971], ["O", 0.7098, 0.9051, 0.6237], ["O", 0.597, 0.699, 0.9113], ["O", 0.2651, 0.0337, 0.7142], ["O", 0.5499, 0.9123, 0.8449], ["Si", 0.2263, 0.5198, 0.821], ["O", 0.3187, 0.216, 0.7585], ["O", 0.6553, 0.3687, 0.6209], ["O", 0.4778, 0.0583, 0.6777], ["O", 0.0293, 0.7294, 0.8761], ["O", 0.362, 0.7789, 0.7113], ["O", 0.7237, 0.7587, 0.8453], ["O", 0.9287, 0.1041, 0.6594], ["O", 0.8213, 0.1877, 0.9617], ["O", 0.1881, 0.7869, 0.9603], ["O", 0.729, 0.1938, 0.8311], ["O", 0.1265, 0.2648, 0.6225], ["Sm", 0.6633, 0.0975, 0.7162], ["O", 0.6591, 0.3093, 0.9628], ["Si", 0.2099, 0.5179, 0.7604], ["O", 0.0881, 0.2557, 0.9653], ["Si", 0.6349, 0.6968, 0.9432], ["O", 0.7195, 0.2506, 0.6625], ["O", 0.9006, 0.6744, 0.6217], ["O", 0.3618, 0.8947, 0.7892], ["O", 0.9102, 0.0465, 0.933], ["O", 0.2075, 0.4161, 0.8872], ["Si", 0.9484, 0.9233, 0.9396], ["Si", 0.3451, 0.136, 0.8657], ["Si", 0.5191, 0.3607, 0.6352], ["O", 0.2531, 0.2141, 0.8667], ["O", 0.0859, 0.7082, 0.817], ["O", 0.9882, 0.9522, 0.6244], ["O", 0.2272, 0.3835, 0.8331], ["O", 0.3113, 0.6528, 0.842], ["O", 0.3126, 0.5658, 0.6785], ["O", 0.8468, 0.4469, 0.7946], ["Si", 0.7082, 0.3779, 0.677], ["O", 0.7696, 0.6721, 0.7124], ["O", 0.2788, 0.6041, 0.9654], ["Sm", 0.5364, 0.7055, 0.8669], ["O", 0.5286, 0.0384, 0.6252], ["Si", 0.7145, 0.7753, 0.7021], ["Si", 0.3822, 0.6465, 0.708], ["Si", 0.4639, 0.286, 0.7768], ["O", 0.8542, 0.5271, 0.677], ["O", 0.9237, 0.0087, 0.7681], ["O", 0.8667, 0.2287, 0.6215], ["O", 0.7909, 0.9176, 0.7208]]}, "structure_after_r2scan": {"lattice_angstrom": [[9.567, 5.524, 0.0], [-9.567, 5.524, 0.0], [0.0, 0.0, 47.836]], "sites_fractional": [["Ga", 0.0016, 0.5006, 0.5809], ["Ga", 0.1714, 0.8405, 0.5857], ["Ga", 0.0011, 0.9994, 0.587], ["Ga", 0.1658, 0.3273, 0.5872], ["Ga", 0.3213, 0.6556, 0.5906], ["Ga", 0.3381, 0.1698, 0.5882], ["Ga", 0.4996, 0.501, 0.5862], ["Ga", 0.6725, 0.84, 0.5874], ["Ga", 0.5058, 0.0024, 0.5873], ["Ga", 0.6656, 0.3325, 0.5847], ["Ga", 0.8368, 0.6649, 0.5852], ["Ga", 0.8364, 0.1711, 0.5851], ["N", 0.168, 0.6712, 0.5735], ["N", 0.34, 0.0047, 0.5739], ["N", 0.1705, 0.1629, 0.5734], ["N", 0.3302, 0.4984, 0.5742], ["N", 0.4945, 0.8266, 0.576], ["N", 0.498, 0.3337, 0.5718], ["N", 0.6696, 0.6699, 0.5743], ["N", 0.8387, 0.0051, 0.5725], ["N", 0.6684, 0.1671, 0.5723], ["N", 0.8341, 0.4978, 0.5718], ["N", 0.0027, 0.8344, 0.5717], ["N", 0.0062, 0.3374, 0.5716], ["Ga", 0.1686, 0.6689, 0.5321], ["Ga", 0.3349, 0.002, 0.5329], ["Ga", 0.1675, 0.1656, 0.5328], ["Ga", 0.3324, 0.4998, 0.5331], ["Ga", 0.4986, 0.8318, 0.5338], ["Ga", 0.4985, 0.3327, 0.532], ["Ga", 0.6669, 0.6674, 0.5329], ["Ga", 0.8347, 0.0005, 0.5323], ["Ga", 0.6666, 0.1664, 0.5321], ["Ga", 0.8325, 0.4997, 0.5312], ["Ga", 0.0007, 0.8342, 0.5319], ["Ga", 0.0011, 0.3328, 0.5314], ["N", 0.0, 0.5, 0.5189], ["N", 0.1667, 0.8333, 0.5189], ["N", 0.0, 0.0, 0.5189], ["N", 0.1667, 0.3333, 0.5189], ["N", 0.3333, 0.6667, 0.5189], ["N", 0.3333, 0.1667, 0.5189], ["N", 0.5, 0.5, 0.5189], ["N", 0.6667, 0.8333, 0.5189], ["N", 0.5, 0.0, 0.5189], ["N", 0.6667, 0.3333, 0.5189], ["N", 0.8333, 0.6667, 0.5189], ["N", 0.8333, 0.1667, 0.5189], ["Ga", 0.0, 0.5, 0.4779], ["Ga", 0.1667, 0.8333, 0.4779], ["Ga", 0.0, 0.0, 0.4779], ["Ga", 0.1667, 0.3333, 0.4779], ["Ga", 0.3333, 0.6667, 0.4779], ["Ga", 0.3333, 0.1667, 0.4779], ["Ga", 0.5, 0.5, 0.4779], ["Ga", 0.6667, 0.8333, 0.4779], ["Ga", 0.5, 0.0, 0.4779], ["Ga", 0.6667, 0.3333, 0.4779], ["Ga", 0.8333, 0.6667, 0.4779], ["Ga", 0.8333, 0.1667, 0.4779], ["N", 0.1667, 0.6667, 0.4646], ["N", 0.3333, 1.0, 0.4646], ["N", 0.1667, 0.1667, 0.4646], ["N", 0.3333, 0.5, 0.4646], ["N", 0.5, 0.8333, 0.4646], ["N", 0.5, 0.3333, 0.4646], ["N", 0.6667, 0.6667, 0.4646], ["N", 0.8333, 1.0, 0.4646], ["N", 0.6667, 0.1667, 0.4646], ["N", 0.8333, 0.5, 0.4646], ["N", 0.0, 0.8333, 0.4646], ["N", 1.0, 0.3333, 0.4646], ["Ga", 0.1667, 0.6667, 0.4237], ["Ga", 0.3333, 1.0, 0.4237], ["Ga", 0.1667, 0.1667, 0.4237], ["Ga", 0.3333, 0.5, 0.4237], ["Ga", 0.5, 0.8333, 0.4237], ["Ga", 0.5, 0.3333, 0.4237], ["Ga", 0.6667, 0.6667, 0.4237], ["Ga", 0.8333, 1.0, 0.4237], ["Ga", 0.6667, 0.1667, 0.4237], ["Ga", 0.8333, 0.5, 0.4237], ["Ga", 0.0, 0.8333, 0.4237], ["Ga", 1.0, 0.3333, 0.4237], ["N", 0.0, 0.5, 0.4103], ["N", 0.1667, 0.8333, 0.4103], ["N", 0.0, 0.0, 0.4103], ["N", 0.1667, 0.3333, 0.4103], ["N", 0.3333, 0.6667, 0.4103], ["N", 0.3333, 0.1667, 0.4103], ["N", 0.5, 0.5, 0.4103], ["N", 0.6667, 0.8333, 0.4103], ["N", 0.5, 0.0, 0.4103], ["N", 0.6667, 0.3333, 0.4103], ["N", 0.8333, 0.6667, 0.4103], ["N", 0.8333, 0.1667, 0.4103], ["Ga", 0.0, 0.5, 0.3694], ["Ga", 0.1667, 0.8333, 0.3694], ["Ga", 0.0, 0.0, 0.3694], ["Ga", 0.1667, 0.3333, 0.3694], ["Ga", 0.3333, 0.6667, 0.3694], ["Ga", 0.3333, 0.1667, 0.3694], ["Ga", 0.5, 0.5, 0.3694], ["Ga", 0.6667, 0.8333, 0.3694], ["Ga", 0.5, 0.0, 0.3694], ["Ga", 0.6667, 0.3333, 0.3694], ["Ga", 0.8333, 0.6667, 0.3694], ["Ga", 0.8333, 0.1667, 0.3694], ["N", 0.1667, 0.6667, 0.356], ["N", 0.3333, 1.0, 0.356], ["N", 0.1667, 0.1667, 0.356], ["N", 0.3333, 0.5, 0.356], ["N", 0.5, 0.8333, 0.356], ["N", 0.5, 0.3333, 0.356], ["N", 0.6667, 0.6667, 0.356], ["N", 0.8333, 1.0, 0.356], ["N", 0.6667, 0.1667, 0.356], ["N", 0.8333, 0.5, 0.356], ["N", 0.0, 0.8333, 0.356], ["N", 1.0, 0.3333, 0.356], ["H", 0.3333, 1.0, 0.3347], ["H", 0.1667, 0.1667, 0.3347], ["H", 0.3333, 0.5, 0.3347], ["H", 0.5, 0.8333, 0.3347], ["H", 0.6667, 0.6667, 0.3347], ["H", 0.6667, 0.1667, 0.3347], ["H", 0.8333, 0.5, 0.3347], ["H", 0.0, 0.8333, 0.3347], ["H", 1.0, 0.3333, 0.3347], ["Ga", 0.9997, 0.5026, 0.001], ["Ga", 0.1652, 0.8259, 0.9966], ["Ga", 0.0073, 0.0014, 0.0003], ["Ga", 0.1599, 0.3329, 0.999], ["Ga", 0.3322, 0.6647, 0.0002], ["Ga", 0.3314, 0.1661, 0.0062], ["Ga", 0.5064, 0.5056, 0.9971], ["Ga", 0.6595, 0.833, 0.9998], ["Ga", 0.5023, 0.0006, 0.9994], ["Ga", 0.6663, 0.3332, 0.0009], ["Ga", 0.8326, 0.6739, 0.0015], ["Ga", 0.8334, 0.17, 0.0017], ["N", 0.1667, 0.667, 0.015], ["N", 0.3311, 0.9975, 0.0118], ["N", 0.1673, 0.1697, 0.0144], ["N", 0.3354, 0.4948, 0.0119], ["N", 0.4958, 0.8341, 0.0141], ["N", 0.4994, 0.336, 0.0126], ["N", 0.6667, 0.6692, 0.0138], ["N", 0.8347, 0.9999, 0.0116], ["N", 0.6672, 0.1679, 0.0148], ["N", 0.8301, 0.504, 0.0128], ["N", 0.0028, 0.831, 0.0134], ["N", 0.9978, 0.3352, 0.0145], ["Ga", 0.167, 0.6671, 0.0544], ["Ga", 0.3326, 0.9968, 0.0539], ["Ga", 0.1655, 0.1676, 0.0551], ["Ga", 0.3337, 0.4991, 0.0532], ["Ga", 0.4988, 0.8331, 0.0542], ["Ga", 0.5013, 0.3358, 0.0544], ["Ga", 0.6665, 0.6669, 0.0543], ["Ga", 0.8331, 0.9995, 0.0536], ["Ga", 0.6666, 0.1664, 0.0547], ["Ga", 0.8337, 0.501, 0.0541], ["Ga", 0.0011, 0.8323, 0.0541], ["Ga", 0.0001, 0.3341, 0.0546], ["N", 0.0, 0.5, 0.0677], ["N", 0.1667, 0.8333, 0.0677], ["N", 0.0, 0.0, 0.0677], ["N", 0.1667, 0.3333, 0.0677], ["N", 0.3333, 0.6667, 0.0677], ["N", 0.3333, 0.1667, 0.0677], ["N", 0.5, 0.5, 0.0677], ["N", 0.6667, 0.8333, 0.0677], ["N", 0.5, 0.0, 0.0677], ["N", 0.6667, 0.3333, 0.0677], ["N", 0.8333, 0.6667, 0.0677], ["N", 0.8333, 0.1667, 0.0677], ["Ga", 0.0, 0.5, 0.1086], ["Ga", 0.1667, 0.8333, 0.1086], ["Ga", 0.0, 0.0, 0.1086], ["Ga", 0.1667, 0.3333, 0.1086], ["Ga", 0.3333, 0.6667, 0.1086], ["Ga", 0.3333, 0.1667, 0.1086], ["Ga", 0.5, 0.5, 0.1086], ["Ga", 0.6667, 0.8333, 0.1086], ["Ga", 0.5, 0.0, 0.1086], ["Ga", 0.6667, 0.3333, 0.1086], ["Ga", 0.8333, 0.6667, 0.1086], ["Ga", 0.8333, 0.1667, 0.1086], ["N", 0.1667, 0.6667, 0.122], ["N", 0.3333, 1.0, 0.122], ["N", 0.1667, 0.1667, 0.122], ["N", 0.3333, 0.5, 0.122], ["N", 0.5, 0.8333, 0.122], ["N", 0.5, 0.3333, 0.122], ["N", 0.6667, 0.6667, 0.122], ["N", 0.8333, 1.0, 0.122], ["N", 0.6667, 0.1667, 0.122], ["N", 0.8333, 0.5, 0.122], ["N", 0.0, 0.8333, 0.122], ["N", 1.0, 0.3333, 0.122], ["Ga", 0.1667, 0.6667, 0.1629], ["Ga", 0.3333, 1.0, 0.1629], ["Ga", 0.1667, 0.1667, 0.1629], ["Ga", 0.3333, 0.5, 0.1629], ["Ga", 0.5, 0.8333, 0.1629], ["Ga", 0.5, 0.3333, 0.1629], ["Ga", 0.6667, 0.6667, 0.1629], ["Ga", 0.8333, 1.0, 0.1629], ["Ga", 0.6667, 0.1667, 0.1629], ["Ga", 0.8333, 0.5, 0.1629], ["Ga", 0.0, 0.8333, 0.1629], ["Ga", 1.0, 0.3333, 0.1629], ["N", 0.0, 0.5, 0.1763], ["N", 0.1667, 0.8333, 0.1763], ["N", 0.0, 0.0, 0.1763], ["N", 0.1667, 0.3333, 0.1763], ["N", 0.3333, 0.6667, 0.1763], ["N", 0.3333, 0.1667, 0.1763], ["N", 0.5, 0.5, 0.1763], ["N", 0.6667, 0.8333, 0.1763], ["N", 0.5, 0.0, 0.1763], ["N", 0.6667, 0.3333, 0.1763], ["N", 0.8333, 0.6667, 0.1763], ["N", 0.8333, 0.1667, 0.1763], ["Ga", 0.0, 0.5, 0.2172], ["Ga", 0.1667, 0.8333, 0.2172], ["Ga", 0.0, 0.0, 0.2172], ["Ga", 0.1667, 0.3333, 0.2172], ["Ga", 0.3333, 0.6667, 0.2172], ["Ga", 0.3333, 0.1667, 0.2172], ["Ga", 0.5, 0.5, 0.2172], ["Ga", 0.6667, 0.8333, 0.2172], ["Ga", 0.5, 0.0, 0.2172], ["Ga", 0.6667, 0.3333, 0.2172], ["Ga", 0.8333, 0.6667, 0.2172], ["Ga", 0.8333, 0.1667, 0.2172], ["N", 0.1667, 0.6667, 0.2306], ["N", 0.3333, 1.0, 0.2306], ["N", 0.1667, 0.1667, 0.2306], ["N", 0.3333, 0.5, 0.2306], ["N", 0.5, 0.8333, 0.2306], ["N", 0.5, 0.3333, 0.2306], ["N", 0.6667, 0.6667, 0.2306], ["N", 0.8333, 1.0, 0.2306], ["N", 0.6667, 0.1667, 0.2306], ["N", 0.8333, 0.5, 0.2306], ["N", 0.0, 0.8333, 0.2306], ["N", 1.0, 0.3333, 0.2306], ["H", 0.3333, 1.0, 0.2519], ["H", 0.1667, 0.1667, 0.2519], ["H", 0.3333, 0.5, 0.2519], ["H", 0.5, 0.8333, 0.2519], ["H", 0.6667, 0.6667, 0.2519], ["H", 0.6667, 0.1667, 0.2519], ["H", 0.8333, 0.5, 0.2519], ["H", 0.0, 0.8333, 0.2519], ["H", 1.0, 0.3333, 0.2519], ["O", 0.5584, 0.3748, 0.7531], ["Si", 0.1782, 0.5434, 0.6574], ["O", 0.3821, 0.0936, 0.8389], ["O", 0.8262, 0.5053, 0.7409], ["O", 0.6634, 0.2058, 0.9173], ["O", 0.81, 0.0119, 0.8304], ["Si", 0.9055, 0.0505, 0.736], ["O", 0.1592, 0.5927, 0.9186], ["O", 0.9867, 0.3059, 0.9182], ["O", 0.063, 0.983, 0.9655], ["Si", 0.0523, 0.8834, 0.8824], ["Si", 0.9594, 0.8932, 0.7778], ["O", 0.5707, 0.5308, 0.9596], ["O", 0.5342, 0.6946, 0.7055], ["O", 0.7027, 0.2362, 0.7552], ["Si", 0.8653, 0.6601, 0.7339], ["Si", 0.5883, 0.0817, 0.6548], ["O", 0.6553, 0.9913, 0.6684], ["Si", 0.2794, 0.3726, 0.8628], ["O", 0.4438, 0.4784, 0.8646], ["Si", 0.9575, 0.2007, 0.9433], ["O", 0.0607, 0.0935, 0.7248], ["O", 0.8483, 0.5175, 0.8444], ["O", 0.232, 0.5912, 0.6254], ["O", 0.0816, 0.3383, 0.7661], ["O", 0.1677, 0.8676, 0.6246], ["O", 0.0469, 0.3833, 0.6592], ["O", 0.2851, 0.5559, 0.7904], ["O", 0.1119, 0.6374, 0.6699], ["O", 0.306, 0.5284, 0.7345], ["Si", 0.0897, 0.4475, 0.9006], ["O", 0.1268, 0.5946, 0.7552], ["O", 0.3704, 0.1994, 0.6286], ["O", 0.6563, 0.3051, 0.7093], ["O", 0.5527, 0.3702, 0.668], ["O", 0.6249, 0.0131, 0.7946], ["O", 0.5406, 0.0303, 0.9624], ["Si", 0.49, 0.0167, 0.7811], ["O", 0.8146, 0.7692, 0.9541], ["Si", 0.1574, 0.6304, 0.9513], ["Si", 0.662, 0.1733, 0.9491], ["O", 0.8594, 0.1636, 0.7346], ["O", 0.9969, 0.4733, 0.8782], ["O", 0.7566, 0.8211, 0.671], ["Si", 0.6666, 0.0258, 0.8291], ["O", 0.0401, 0.457, 0.8178], ["Sm", 0.8757, 0.2616, 0.7847], ["O", 0.8795, 0.7434, 0.7621], ["O", 0.9395, 0.8805, 0.8106], ["O", 0.0147, 0.8053, 0.6673], ["Si", 0.7673, 0.9516, 0.6534], ["Si", 0.8534, 0.8921, 0.8375], ["O", 0.0095, 0.7127, 0.715], ["Si", 0.9491, 0.5407, 0.8159], ["Sm", 0.6088, 0.3787, 0.917], ["Si", 0.6857, 0.3585, 0.7423], ["O", 0.4808, 0.2459, 0.8821], ["O", 0.4666, 0.3621, 0.8048], ["Si", 0.9171, 0.5626, 0.8755], ["O", 0.0056, 0.5106, 0.9635], ["Si", 0.9889, 0.6581, 0.6821], ["O", 0.1162, 0.9545, 0.7637], ["O", 0.5961, 0.7846, 0.9644], ["Si", 0.0036, 0.8177, 0.6331], ["Sm", 0.6043, 0.313, 0.8314], ["O", 0.4888, 0.1621, 0.7874], ["Si", 0.1879, 0.081, 0.7395], ["Sm", 0.2693, 0.0265, 0.6669], ["Sm", 0.2753, 0.8408, 0.836], ["Sm", 0.2354, 0.8132, 0.7461], ["Si", 0.9847, 0.2412, 0.6408], ["O", 0.4827, 0.4772, 0.624], ["O", 0.971, 0.9361, 0.8624], ["O", 0.2228, 0.9791, 0.8802], ["O", 0.0036, 0.8814, 0.9141], ["O", 0.477, 0.9843, 0.7481], ["O", 0.7997, 0.527, 0.8983], ["O", 0.7038, 0.8973, 0.6233], ["O", 0.6089, 0.6851, 0.913], ["O", 0.2484, 0.0264, 0.7149], ["O", 0.5369, 0.9081, 0.8467], ["Si", 0.2112, 0.5137, 0.8208], ["O", 0.2991, 0.2094, 0.7583], ["O", 0.6487, 0.3646, 0.6209], ["O", 0.4664, 0.0497, 0.6775], ["O", 0.0322, 0.7308, 0.8746], ["O", 0.3441, 0.7696, 0.7122], ["O", 0.7151, 0.7527, 0.8459], ["O", 0.9165, 0.0961, 0.6592], ["O", 0.8168, 0.1858, 0.9614], ["O", 0.1763, 0.7827, 0.96], ["O", 0.7171, 0.189, 0.8328], ["O", 0.1137, 0.2562, 0.6222], ["Sm", 0.6419, 0.077, 0.7172], ["O", 0.6532, 0.3068, 0.9632], ["Si", 0.196, 0.4983, 0.7607], ["O", 0.0842, 0.2557, 0.9651], ["Si", 0.6389, 0.6917, 0.9453], ["O", 0.7077, 0.2433, 0.6627], ["O", 0.8903, 0.668, 0.6214], ["O", 0.3433, 0.8884, 0.792], ["O", 0.9041, 0.0387, 0.9344], ["O", 0.2074, 0.4197, 0.8876], ["Si", 0.947, 0.9189, 0.9413], ["Si", 0.3344, 0.1363, 0.8672], ["Si", 0.512, 0.3569, 0.6348], ["O", 0.2392, 0.2108, 0.8671], ["O", 0.0657, 0.7021, 0.8141], ["O", 0.9837, 0.9471, 0.6245], ["O", 0.2093, 0.3768, 0.8334], ["O", 0.2935, 0.644, 0.8424], ["O", 0.2987, 0.5603, 0.6786], ["O", 0.8215, 0.4348, 0.796], ["Si", 0.6935, 0.3678, 0.6777], ["O", 0.7545, 0.6703, 0.7136], ["O", 0.2844, 0.6149, 0.9645], ["Sm", 0.5267, 0.7038, 0.8684], ["O", 0.5207, 0.035, 0.6248], ["Si", 0.6988, 0.7714, 0.7025], ["Si", 0.3661, 0.6386, 0.7085], ["Si", 0.4434, 0.2789, 0.7767], ["O", 0.8372, 0.519, 0.6774], ["O", 0.9014, 0.9962, 0.768], ["O", 0.8565, 0.2234, 0.6213], ["O", 0.7705, 0.9182, 0.7202]]}, "definitions": "The barrier for holes is the channel's valence edge less the insulator's, and that for electrons is the insulator's conduction edge less the channel's. By our own rule, the glass's valence edge passes over one filled level for every 20 anions, which in oxides usually puts it 0.2 to 0.7 eV under the highest, and with nitrogen can put it further. Its conduction edge passes over up to as many empty levels that are spread over fewer than ten atoms.", "run_times": ["r²SCAN and HSE06 on the channel's crystal in our DFT code (4 atoms): 11 s on 16 vCPUs (Intel Xeon).", "melt, quench and vibrations of the glass with PET-MAD, 6 runs (116 atoms): 2,537 to 2,732 s each on 4 vCPUs (AMD EPYC).", "r²SCAN relaxation of the glass in our DFT code, 6 runs (116 atoms): 136 to 487 s each on 16 vCPUs (AMD EPYC, Intel Xeon).", "levels of the glass in our DFT code, once with HSE06 and twice with dielectric-dependent PBE0, 6 runs (116 atoms): 236 to 790 s each on 16 vCPUs (AMD EPYC, Intel Xeon).", "melt and quench of the insulator on the channel with PET-MAD, 10 runs (293 atoms): 911 to 1,542 s each on 16 vCPUs (AMD EPYC, Intel Xeon).", "r²SCAN relaxation of the stack in our DFT code, 10 runs (383 atoms): 429 to 1,152 s each on 16 vCPUs (AMD EPYC, Intel Xeon)."]}